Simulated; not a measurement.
{"formula": "Mg2Cd2Te3Se", "space_group": "C2", "property": "infrared spectrum", "method": {"name": "r²SCAN+rVV10, from the harmonic vibrations at Γ and the Born charges, with the response to a field in r²SCAN", "program": "dft", "known_error": "In our tests of r²SCAN on 200 measured infrared and Raman lines of 41 crystals, half of the frequencies were within 1.6% and nine in ten within 7%, soft ones worst, but no intensity was compared with a measurement."}, "notes": ["By symmetry, the optical modes are 10A + 11B, seen in both Raman and infrared spectra.", "Only a few kinds of bond are examined in naming a mode's motion, so it may also stretch others.", "The lines are at their harmonic, transverse frequencies. Stability away from Γ wasn't calculated. Intensities are areas, averaged over directions and for a mole of the formula as it's written. A relative one has the largest as 100. Brackets give the direction of the field that is absorbed. Only the main shares of the kinetic energy are given.", "The values leave out spin–orbit coupling.", "The remaining notes are on the crystal's structure and ground state.", "The gap in r²SCAN+rVV10 is typically 20 to 30% too narrow, by our tests.", "With spin–orbit coupling a gap in r²SCAN+rVV10 is usually too narrow, so it needn't be nearer the real one than the gap without."], "caution": "Some of these results are doubtful; see the notes after them.", "structure": {"cell": {"a": 14.217, "b": 6.359, "c": 6.354, "beta": 116.51}, "sites": [["Mg", "4c", 0.1182, 0, 0.3837], ["Cd", "4c", 0.1219, 0.5252, 0.8632], ["Te", "2a", 0, 0.2572, 0], ["Te", "4c", 0.2498, 0.2652, 0.7406], ["Se", "2b", 0, 0.77, 0.5]], "relaxed_in": "r²SCAN+rVV10", "starting_structure": "a calculated one from the Open Quantum Materials Database"}, "values": {"infrared_active_lines": 21, "strongest_line_cm-1": 273, "its_intensity_km_per_mol": 295, "total_intensity_km_per_mol": 1603, "highest_polar_longitudinal_frequency_cm-1": 294, "lines": [{"frequency_cm-1": 43, "symmetry": "B (⊥ b)", "relative_intensity": 0, "raman_active": true, "kinetic_energy": "Cd 52%, Te 38%"}, {"frequency_cm-1": 43, "symmetry": "A (∥ b)", "relative_intensity": 0, "raman_active": true, "kinetic_energy": "Cd 51%, Te 39%"}, {"frequency_cm-1": 57, "symmetry": "A (∥ b)", "relative_intensity": 0, "raman_active": true, "kinetic_energy": "Cd 50%, Te 35%"}, {"frequency_cm-1": 58, "symmetry": "B (⊥ b)", "relative_intensity": 2, "raman_active": true, "kinetic_energy": "Te 48%, Cd 33%"}, {"frequency_cm-1": 68, "symmetry": "A (∥ b)", "relative_intensity": 1, "raman_active": true, "kinetic_energy": "Te 71%, Cd 16%"}, {"frequency_cm-1": 70, "symmetry": "B (⊥ b)", "relative_intensity": 2, "raman_active": true, "kinetic_energy": "Te 45%, Se 26%, Cd 15%"}, {"frequency_cm-1": 128, "symmetry": "A (∥ b)", "relative_intensity": 4, "raman_active": true, "kinetic_energy": "Te 75%, Cd 16%"}, {"frequency_cm-1": 130, "symmetry": "B (⊥ b)", "relative_intensity": 1, "raman_active": true, "kinetic_energy": "Te 76%, Se 19%"}, {"frequency_cm-1": 136, "symmetry": "B (⊥ b)", "relative_intensity": 16, "raman_active": true, "kinetic_energy": "Te 58%, Cd 27%"}, {"frequency_cm-1": 139, "symmetry": "A (∥ b)", "relative_intensity": 22, "raman_active": true, "kinetic_energy": "Cd 51%, Te 36%"}, {"frequency_cm-1": 140, "symmetry": "B (⊥ b)", "relative_intensity": 13, "raman_active": true, "kinetic_energy": "Cd 45%, Te 42%"}, {"frequency_cm-1": 146, "symmetry": "B (⊥ b)", "relative_intensity": 29, "raman_active": true, "kinetic_energy": "Te 58%, Cd 36%"}, {"frequency_cm-1": 149, "symmetry": "A (∥ b)", "relative_intensity": 18, "raman_active": true, "kinetic_energy": "Te 56%, Cd 44%"}, {"frequency_cm-1": 158, "symmetry": "A (∥ b)", "relative_intensity": 2, "raman_active": true, "kinetic_energy": "Se 46%, Cd 40%", "motion": "stretches Cd–Se"}, {"frequency_cm-1": 166, "symmetry": "B (⊥ b)", "relative_intensity": 38, "raman_active": true, "kinetic_energy": "Se 71%, Cd 26%", "motion": "stretches Cd–Se"}, {"frequency_cm-1": 240, "symmetry": "B (⊥ b)", "relative_intensity": 67, "raman_active": true, "kinetic_energy": "Mg 83%, Te 16%"}, {"frequency_cm-1": 244, "symmetry": "A (∥ b)", "relative_intensity": 11, "raman_active": true, "kinetic_energy": "Mg 86%"}, {"frequency_cm-1": 248, "symmetry": "B (⊥ b)", "relative_intensity": 89, "raman_active": true, "kinetic_energy": "Mg 92%"}, {"frequency_cm-1": 252, "symmetry": "A (∥ b)", "relative_intensity": 89, "raman_active": true, "kinetic_energy": "Mg 91%"}, {"frequency_cm-1": 273, "symmetry": "B (⊥ b)", "relative_intensity": 100, "raman_active": true, "kinetic_energy": "Mg 77%, Se 19%", "motion": "stretches Mg–Se"}, {"frequency_cm-1": 280, "symmetry": "A (∥ b)", "relative_intensity": 37, "raman_active": true, "kinetic_energy": "Mg 90%", "motion": "stretches Mg–Se"}]}, "ground_state": {"method": "r²SCAN+rVV10", "program": "dft", "energy_above_hull_meV_per_atom": 42, "magnetic_order": "none"}, "notes_on_the_results": {"notes": ["The second strongest line, at 252 cm⁻¹, is 89% as strong as the strongest, so a small error could make them change places.", "The Born charges, as means over directions and each element's atoms, are 1.93 for Mg, 2.16 for Cd, −1.97 for Te and −2.28 for Se."]}, "run_times": {"this_property": ["r²SCAN+rVV10 finite-difference Γ-point phonons with their ground state (8 atoms, 60 k-points): 1.8 min on 16 vCPUs (AMD EPYC).", "r²SCAN DFPT permittivity and Born charges with their ground state (8 atoms, 60 k-points, 7×7×7 k-mesh for the density and further k-points of its own for the field's response): 2.3 min on 16 vCPUs (AMD EPYC).", "Together these used 65 vCPU-minutes."]}}